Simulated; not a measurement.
{"material": "amorphous Y₀.₆Mg₀.₄O₀.₇₉N₀.₃₄ on 4H-SiC", "family": "amorphous insulators on GaN and silicon carbide", "design": {"channel": "4H-SiC", "host": "Y", "guest": "Mg", "share": 0.4, "nitrogen": 0.3}, "what": "one cell of amorphous Y₀.₆Mg₀.₄O₀.₇₉N₀.₃₄", "formula": "Mg21Y32N18O42", "method": "Quenched from the melt with the learned potential PET-MAD, which also gave the vibrations, and relaxed with its cell in r²SCAN (our DFT code). The gap with vibrations is from one snapshot, so its difference from the gap at rest is noisy. A gap is at Γ. It passes over one filled level for every 20 anions, and up to as many empty ones that are spread over fewer than ten atoms. The optical permittivity is from r²SCAN in VASP.", "check_against_measurements": {"summary": "Barriers for holes were compared with 18 photoemission values from three groups, mostly of simple oxides on GaN. A change of insulator within one group's values was 0.63 eV off, against 1.03 eV for predicting no change, but among the metal oxides alone it was hardly better than predicting no change. Barriers for electrons failed the same check (1.6 eV off, no better than no change), and oxynitrides, the interface's own dipole and the other properties are unchecked.", "properties": {"barrier for holes": {"bar": "missed, with an error in a change of 0.63 eV, where 0.5 was allowed and predicting no change gives 1.03", "least_change_taken_as_resolved": "0.65 eV"}}, "failed": {"barrier for electrons": "an error in a change of 1.63 eV, against a bar of 0.50 and 1.60 for predicting no change"}}, "known_limit": "Against 12 measured cases on GaN and SiC, ten of this method's conduction edges were within about 0.8 eV, as often high as low. MgO's was about 3 eV too low, and that of an oxide of Al and Ti 1.5 eV too high. So a change in the barrier for electrons between insulators was no better than predicting none.", "caveats": ["By our own rule, a cell is partly crystallised if its cations' strongest Bragg peak is over half a perfect crystal's. Glassy ones have 0.15 to 0.4 of it, and some lie between.", "The hybrid's gaps of these glasses can miss those of real films by about 2 eV either way. Silica's is 9.9 eV against a measured 8.9 (Afanas'ev and Stesmans, 2000), and MgO's barriers on GaN are 2.3 eV for holes and 0.1 for electrons, against a measured 1.2 and 2.8 (Supardan and colleagues, 2019)."], "quench_ps": 14.1, "partly_crystallised": false, "density_g_cm3": 4.351, "optical_permittivity_zz": 4.374, "gap_ev": {"r2scan": 2.501, "hse06": 3.183, "dielectric_dependent_pbe0": 3.739, "dielectric_dependent_pbe0_with_vibrations": 3.581}, "cations": {"Mg": {"anions_around": 4.095, "median_bond_angstrom": 2.062}, "Y": {"anions_around": 5.812, "median_bond_angstrom": 2.315}}, "largest_force_left_ev_angstrom": 0.022, "structure_from_learned_potential": {"lattice_angstrom": [[11.764, 0.0, 0.0], [0.0, 11.764, 0.0], [0.0, 0.0, 11.764]], "sites_fractional": [["O", 0.9988, 0.6583, 0.0153], ["O", 0.2159, 0.8671, 0.8851], ["O", 0.4068, 0.6378, 0.3313], ["Mg", 0.9912, 0.2162, 0.9015], ["N", 0.9879, 0.2901, 0.5147], ["Y", 0.244, 0.6572, 0.6386], ["Y", 0.2436, 0.206, 0.9932], ["Y", 0.9667, 0.9504, 0.2535], ["Y", 0.0539, 0.9002, 0.7483], ["Y", 0.1259, 0.9751, 0.0245], ["Y", 0.4722, 0.5999, 0.8328], ["O", 0.6394, 0.5986, 0.9807], ["N", 0.3947, 0.252, 0.8939], ["N", 0.5203, 0.3731, 0.5466], ["O", 0.8072, 0.447, 0.7343], ["Y", 0.0277, 0.7642, 0.4693], ["Mg", 0.7928, 0.1235, 0.6781], ["Y", 0.5368, 0.4777, 0.3785], ["O", 0.2661, 0.2938, 0.1495], ["Y", 0.755, 0.2017, 0.1403], ["O", 0.9779, 0.9546, 0.4406], ["Mg", 0.5007, 0.1211, 0.8477], ["Mg", 0.7318, 0.567, 0.8418], ["Mg", 0.889, 0.7628, 0.9443], ["O", 0.1189, 0.102, 0.8846], ["N", 0.1085, 0.3463, 0.9373], ["O", 0.1767, 0.5679, 0.8941], ["Y", 0.2495, 0.1315, 0.7412], ["Mg", 0.1962, 0.4238, 0.7869], ["Y", 0.988, 0.5076, 0.8926], ["N", 0.7465, 0.1232, 0.4952], ["O", 0.9073, 0.2748, 0.2357], ["Mg", 0.5131, 0.3791, 0.9507], ["O", 0.1121, 0.8419, 0.1636], ["N", 0.7433, 0.8563, 0.9243], ["O", 0.115, 0.667, 0.3422], ["Y", 0.4716, 0.2573, 0.1554], ["N", 0.2575, 0.2865, 0.638], ["Mg", 0.934, 0.3538, 0.6679], ["N", 0.8036, 0.1352, 0.9727], ["O", 0.8738, 0.6591, 0.8126], ["Mg", 0.7082, 0.5004, 0.1041], ["N", 0.582, 0.8317, 0.1552], ["O", 0.6351, 0.6548, 0.7228], ["O", 0.4446, 0.7361, 0.9574], ["Y", 0.6711, 0.9872, 0.0423], ["Mg", 0.7378, 0.8439, 0.2437], ["Mg", 0.6188, 0.7615, 0.9958], ["Mg", 0.8535, 0.9929, 0.879], ["N", 0.3973, 0.0215, 0.7128], ["O", 0.0718, 0.7366, 0.6595], ["O", 0.2088, 0.5403, 0.5137], ["Y", 0.9997, 0.6532, 0.2002], ["O", 0.5818, 0.4383, 0.8066], ["Mg", 0.5454, 0.7417, 0.3091], ["Y", 0.2666, 0.7762, 0.2926], ["O", 0.5039, 0.988, 0.953], ["N", 0.3802, 0.9325, 0.3106], ["Y", 0.4326, 0.346, 0.712], ["Y", 0.7941, 0.9417, 0.5128], ["O", 0.4808, 0.1038, 0.492], ["O", 0.6162, 0.5863, 0.2402], ["Y", 0.0599, 0.112, 0.5163], ["Y", 0.179, 0.717, 0.9939], ["Y", 0.233, 0.522, 0.3319], ["Mg", 0.4457, 0.9619, 0.1212], ["Y", 0.7817, 0.6111, 0.3708], ["O", 0.05, 0.4741, 0.7039], ["O", 0.8868, 0.6509, 0.5224], ["N", 0.2125, 0.1133, 0.4049], ["O", 0.2354, 0.8037, 0.488], ["Y", 0.3099, 0.9756, 0.506], ["O", 0.2019, 0.354, 0.3914], ["Mg", 0.5519, 0.0358, 0.6435], ["O", 0.647, 0.8483, 0.4002], ["Y", 0.2257, 0.4605, 0.0527], ["O", 0.8933, 0.2288, 0.767], ["O", 0.0885, 0.0872, 0.1789], ["Y", 0.3459, 0.2569, 0.4588], ["O", 0.7348, 0.4324, 0.4379], ["O", 0.8497, 0.5343, 0.2114], ["O", 0.4061, 0.7406, 0.7038], ["Y", 0.5526, 0.753, 0.5865], ["Y", 0.666, 0.484, 0.6146], ["O", 0.3407, 0.5088, 0.7377], ["N", 0.8873, 0.773, 0.2989], ["Mg", 0.6052, 0.2218, 0.547], ["N", 0.5698, 0.1041, 0.1817], ["Y", 0.8371, 0.281, 0.4132], ["O", 0.7969, 0.9976, 0.2023], ["O", 0.6463, 0.8959, 0.6391], ["O", 0.9869, 0.8969, 0.9261], ["O", 0.298, 0.0387, 0.085], ["O", 0.4088, 0.4937, 0.9993], ["Mg", 0.9501, 0.6144, 0.6695], ["Mg", 0.7501, 0.8214, 0.7549], ["Y", 0.5561, 0.0129, 0.3428], ["Mg", 0.2516, 0.0461, 0.2496], ["O", 0.8499, 0.4247, 0.9896], ["Mg", 0.1362, 0.3902, 0.547], ["N", 0.6276, 0.335, 0.0736], ["N", 0.6268, 0.1787, 0.7295], ["Y", 0.4553, 0.6261, 0.1157], ["O", 0.4341, 0.3458, 0.3113], ["O", 0.6157, 0.6198, 0.4824], ["Y", 0.7386, 0.2914, 0.8617], ["Y", 0.3941, 0.8814, 0.8406], ["Mg", 0.9322, 0.4112, 0.1398], ["O", 0.0875, 0.4538, 0.197], ["N", 0.263, 0.6331, 0.142], ["Y", 0.1085, 0.2652, 0.2631], ["N", 0.874, 0.9589, 0.6971], ["O", 0.1557, 0.0111, 0.6361]]}, "structure_after_r2scan": {"lattice_angstrom": [[11.277, -0.317, -0.073], [-0.317, 12.104, -0.063], [-0.073, -0.063, 11.976]], "sites_fractional": [["O", 0.0035, 0.6783, 0.0231], ["O", 0.2244, 0.8736, 0.9356], ["O", 0.3876, 0.7912, 0.4474], ["Mg", 0.9933, 0.2032, 0.8909], ["N", 0.9885, 0.305, 0.5142], ["Y", 0.2033, 0.616, 0.6912], ["Y", 0.2442, 0.1946, 0.0014], ["Y", 0.0289, 0.9757, 0.2946], ["Y", 0.0483, 0.9002, 0.7195], ["Y", 0.0731, 0.9634, 0.0189], ["Y", 0.4544, 0.59, 0.8457], ["O", 0.6464, 0.6029, 0.983], ["N", 0.387, 0.2356, 0.8744], ["N", 0.515, 0.3605, 0.5505], ["O", 0.7977, 0.4407, 0.7253], ["Y", 0.0127, 0.7211, 0.4717], ["Mg", 0.7977, 0.1307, 0.664], ["Y", 0.5456, 0.4212, 0.3712], ["O", 0.2873, 0.3024, 0.1468], ["Y", 0.7971, 0.2326, 0.1], ["O", 0.9333, 0.0649, 0.4106], ["Mg", 0.5068, 0.1056, 0.8564], ["Mg", 0.7132, 0.5566, 0.8374], ["Mg", 0.8837, 0.7569, 0.9252], ["O", 0.1238, 0.0909, 0.8841], ["N", 0.1159, 0.3384, 0.9405], ["O", 0.1867, 0.582, 0.9152], ["Y", 0.262, 0.1157, 0.7476], ["Mg", 0.1799, 0.3771, 0.7859], ["Y", 0.9952, 0.5143, 0.9176], ["N", 0.7184, 0.1306, 0.4978], ["O", 0.923, 0.2895, 0.2406], ["Mg", 0.4988, 0.3673, 0.9445], ["O", 0.1268, 0.8478, 0.1622], ["N", 0.7347, 0.85, 0.8979], ["O", 0.0834, 0.6664, 0.3167], ["Y", 0.505, 0.2241, 0.1393], ["N", 0.2382, 0.2686, 0.6331], ["Mg", 0.9345, 0.3615, 0.6639], ["N", 0.8421, 0.1156, 0.963], ["O", 0.8723, 0.6285, 0.829], ["Mg", 0.7119, 0.4894, 0.0902], ["N", 0.5922, 0.8069, 0.1618], ["O", 0.6208, 0.6438, 0.7189], ["O", 0.4369, 0.7259, 0.9669], ["Y", 0.7194, 0.9824, 0.0437], ["Mg", 0.744, 0.8589, 0.2553], ["Mg", 0.6175, 0.7652, 0.9922], ["Mg", 0.8441, 0.9829, 0.8403], ["N", 0.4046, 0.0039, 0.7397], ["O", 0.0514, 0.7276, 0.6602], ["O", 0.1739, 0.5633, 0.5177], ["Y", 0.9559, 0.726, 0.1937], ["O", 0.5728, 0.4355, 0.8088], ["Mg", 0.5086, 0.8357, 0.3191], ["Y", 0.2529, 0.7947, 0.292], ["O", 0.5275, 0.9764, 0.9669], ["N", 0.3863, 0.95, 0.2864], ["Y", 0.4228, 0.3426, 0.7124], ["Y", 0.793, 0.9507, 0.4966], ["O", 0.457, 0.0955, 0.514], ["O", 0.6013, 0.5198, 0.2269], ["Y", 0.0675, 0.1383, 0.5312], ["Y", 0.2078, 0.7211, 0.0268], ["Y", 0.2075, 0.5389, 0.3282], ["Mg", 0.4683, 0.9617, 0.1239], ["Y", 0.7556, 0.6082, 0.3686], ["O", 0.0529, 0.4797, 0.7237], ["O", 0.8515, 0.6044, 0.5346], ["N", 0.201, 0.1194, 0.3863], ["O", 0.1337, 0.8727, 0.4157], ["Y", 0.3008, 0.9678, 0.4845], ["O", 0.239, 0.3715, 0.3892], ["Mg", 0.5477, 0.0161, 0.645], ["O", 0.6472, 0.9172, 0.3767], ["Y", 0.2361, 0.4515, 0.0548], ["O", 0.8985, 0.2366, 0.7573], ["O", 0.1179, 0.0955, 0.1569], ["Y", 0.3455, 0.2422, 0.4622], ["O", 0.7298, 0.4179, 0.4214], ["O", 0.8464, 0.5687, 0.2127], ["O", 0.3741, 0.7182, 0.7239], ["Y", 0.5012, 0.7282, 0.5771], ["Y", 0.6683, 0.4922, 0.599], ["O", 0.32, 0.4835, 0.7489], ["N", 0.8664, 0.7884, 0.3626], ["Mg", 0.5944, 0.2163, 0.5738], ["N", 0.6517, 0.1095, 0.1786], ["Y", 0.8378, 0.2626, 0.4073], ["O", 0.8835, 0.907, 0.1494], ["O", 0.6227, 0.8705, 0.6174], ["O", 0.9772, 0.8877, 0.8829], ["O", 0.3704, 0.0935, 0.0979], ["O", 0.4176, 0.491, 0.003], ["Mg", 0.9258, 0.5943, 0.6816], ["Mg", 0.7023, 0.7978, 0.7411], ["Y", 0.5785, 0.0806, 0.3569], ["Mg", 0.2805, 0.0683, 0.2342], ["O", 0.8673, 0.4227, 0.0284], ["Mg", 0.1483, 0.3946, 0.5342], ["N", 0.639, 0.3168, 0.0288], ["N", 0.6314, 0.1646, 0.7353], ["Y", 0.489, 0.6263, 0.1281], ["O", 0.4882, 0.2509, 0.3217], ["O", 0.5826, 0.6009, 0.4682], ["Y", 0.7282, 0.2914, 0.8402], ["Y", 0.3957, 0.8701, 0.8561], ["Mg", 0.9405, 0.4434, 0.1799], ["O", 0.109, 0.4472, 0.1989], ["N", 0.3017, 0.6402, 0.1885], ["Y", 0.1276, 0.2681, 0.2595], ["N", 0.8835, 0.9797, 0.6691], ["O", 0.1666, 0.0088, 0.6207]]}, "run_times": ["r²SCAN and HSE06 on the channel's crystal in our DFT code (8 atoms): 8 s on 16 vCPUs (Intel Xeon).", "melt, quench and vibrations of the glass with PET-MAD, 6 runs (113 atoms): 2,577 to 2,895 s each on 4 vCPUs (AMD EPYC).", "r²SCAN relaxation of the glass in our DFT code, 6 runs (113 atoms): 179 to 1,314 s each on 16 vCPUs (AMD EPYC, Intel Xeon).", "levels of the glass in our DFT code, once with HSE06 and twice with dielectric-dependent PBE0, 6 runs (113 atoms): 265 to 490 s each on 16 vCPUs (AMD EPYC).", "melt and quench of the insulator on the channel with PET-MAD, 10 runs (285 atoms): 1,412 to 2,298 s each on 16 vCPUs (AMD EPYC).", "r²SCAN relaxation of the stack in our DFT code, 10 runs (381 atoms): 290 to 778 s each on 16 vCPUs (AMD EPYC, Intel Xeon)."]}